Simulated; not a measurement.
{"material": "amorphous Al₀.₆Ta₀.₄O₁.₉ on monolayer MoS₂", "family": "amorphous insulators on monolayer channels", "design": {"channel": "MoS2", "host": "Al", "guest": "Ta", "share": 0.4, "nitrogen": 0}, "what": "one periodic stack of amorphous Al₀.₆Ta₀.₄O₁.₉ and monolayer MoS₂, with two interfaces", "formula": "Al24Mo12Ta16H8O80S24", "method": "A stack is periodic, with one perfect trigonal prismatic sheet of 12 formula units between the two faces of a film of the insulator. The film was melted and quenched alone by the learned potential PET-MAD, with every mass set to 25 u, and four hydrogens on each face, which extra anions balance (two H₂O in an oxide). Restraints kept it within 21 Å, the anions apart, and each hydrogen on an anion near its face. That potential, with D3's dispersion, laid the sheet on the film and set the stack's height. Then r²SCAN+rVV10 relaxed its atoms for up to about eight steps at Γ, and r²SCAN at one other k-point lined up the sheet and the film's middle by the potentials at their atoms. The insulator's edges are medians over 6 cells of the glass alone, which PET-MAD quenched and r²SCAN relaxed. They are from PBE0 with 1/ε∞ of exact exchange, in one snapshot of PET-MAD's zero-point and 300 K vibrations. The sheet is cut from the 2H crystal, as r²SCAN+rVV10 relaxes that. Its edges are the free sheet's in HSE06, each moved as spin–orbit coupling moves r²SCAN's. The code is our DFT code, but for the crystal, the spin–orbit shifts and the glass's ε∞, which are VASP's.", "check_against_measurements": {"summary": "This method failed its check, against 20 barriers for holes by photoemission on MoS₂ and WS₂ of one or more layers. A change of insulator was 1.31 eV off (root mean square), where 0.5 was allowed and predicting no change gives 1.28. The values were 1.0 eV off, and the worst, one each of TiO₂ and ZnO, 2.5 eV. Three changes of channel on silica were 0.95 eV off, against 0.57. Six conduction edges by internal photoemission were from 0.4 eV too low to 1.4 eV too high. These figures are from before hydrogen was tethered to the anions in the melt. The channel's gap, which the barrier for electrons subtracts, is unchecked, as are the density, the permittivity and the bonds.", "properties": {}}, "caveats": ["The barriers rest on the dipoles of the film's faces, which the potential and the assumed amount of hydrogen set, and the standard errors leave that out. The potential feels no long-range field, and nothing keeps a film unpolarised. So a stack's barriers are for the film's middle, between faces whose own can differ by 2 eV. An insulator that is grown on a sheet may meet it quite differently, and its screening of the sheet's gap isn't included.", "A stack has a gap if r²SCAN gives it over 0.3 eV at its one k-point. The others are averaged in, and the mean is unsound if they are the majority.", "By our own rule, a cell is partly crystallised if its cations' strongest Bragg peak is over half a perfect crystal's. Glassy ones have 0.15 to 0.4 of it, and some lie between.", "The hybrid's gaps of these glasses can miss those of real films by about 2 eV either way. Silica's is 9.9 eV against a measured 8.9 (Afanas'ev and Stesmans, 2000).", "The quick quench leaves defects in some films, such as molecules of water, or silicon with under four anions."], "against_photoemission": "This very pair wasn't compared. In the check's Al₂O₃ on monolayer MoS₂, the insulator's conduction edge over the channel's valence edge is 0.31 eV above one group's measured value, and the barrier for holes is 0.61 eV below one group's measured value. In the check's Al₂O₃ on multilayer MoS₂, the barrier for holes is within 0.1 eV of the median of 2 series of measurements (whose values span 0.0 eV). In the check's Al₀.₇₁Hf₀.₂₉O₁.₆₅ on multilayer MoS₂, the barrier for holes is 0.25 eV below one group's measured value. This design may miss by another amount.", "this_stack": {"electron_barrier_ev": 1.92, "hole_barrier_ev": 2.48, "r2scan_gap_at_one_k_point_ev": 2.127}, "mean_of_all_stacks": {"electron_barrier_ev": 1.763, "hole_barrier_ev": 2.636, "percent_with_a_gap": 100.0}, "partly_crystallised": false, "strongest_bragg_peak_of_the_cations": 0.251, "closest_pair_across_without_hydrogen": {"atoms": "S–O", "angstrom": 2.97}, "hydrogens_on_no_anion": 0, "quench_ps": 14.1, "structure_from_learned_potential": {"lattice_angstrom": [[11.0, 0.0, 0.0], [-5.5, 9.526, 0.0], [0.0, 0.0, 24.263]], "sites_fractional": [["Mo", 0.1329, 0.6503, 0.0615], ["S", 0.7996, 0.3174, 0.9969], ["S", 0.7987, 0.3168, 0.1252], ["Mo", 0.2984, 0.9834, 0.0609], ["S", 0.9668, 0.6511, 0.998], ["S", 0.9654, 0.6509, 0.1253], ["Mo", 0.1317, 0.1497, 0.0608], ["S", 0.7995, 0.8164, 0.9968], ["S", 0.799, 0.8173, 0.1252], ["Mo", 0.2995, 0.4838, 0.061], ["S", 0.9659, 0.1506, 0.9965], ["S", 0.9643, 0.1491, 0.1245], ["Mo", 0.4657, 0.8177, 0.0611], ["S", 0.1313, 0.4822, 0.9978], ["S", 0.1326, 0.4825, 0.1251], ["Mo", 0.4657, 0.3174, 0.0606], ["S", 0.1321, 0.983, 0.9969], ["S", 0.1322, 0.9838, 0.1251], ["Mo", 0.6331, 0.6511, 0.061], ["S", 0.299, 0.3174, 0.9966], ["S", 0.2987, 0.3167, 0.1248], ["Mo", 0.7992, 0.9833, 0.0605], ["S", 0.4661, 0.6519, 0.9973], ["S", 0.4666, 0.6512, 0.125], ["Mo", 0.6325, 0.1506, 0.0607], ["S", 0.299, 0.8176, 0.9974], ["S", 0.2996, 0.8182, 0.1255], ["Mo", 0.7991, 0.4835, 0.0613], ["S", 0.4652, 0.1502, 0.9966], ["S", 0.4647, 0.1505, 0.124], ["Mo", 0.9656, 0.8174, 0.0612], ["S", 0.633, 0.4846, 0.9971], ["S", 0.6323, 0.4843, 0.125], ["Mo", 0.9648, 0.3157, 0.0612], ["S", 0.6323, 0.9839, 0.9965], ["S", 0.6328, 0.9844, 0.1248], ["O", 0.0553, 0.1169, 0.3471], ["Al", 0.9871, 0.4721, 0.7222], ["O", 0.5234, 0.1037, 0.6133], ["O", 0.9149, 0.0154, 0.5977], ["O", 0.8273, 0.3851, 0.2727], ["O", 0.5497, 0.6317, 0.7799], ["O", 0.4036, 0.8239, 0.5856], ["O", 0.2408, 0.5654, 0.7953], ["O", 0.5333, 0.0237, 0.3168], ["O", 0.5838, 0.1675, 0.7352], ["Ta", 0.2823, 0.8848, 0.6042], ["O", 0.8468, 0.8967, 0.2767], ["Al", 0.4793, 0.1531, 0.676], ["O", 0.1145, 0.7277, 0.3497], ["Al", 0.3084, 0.3003, 0.7431], ["O", 0.8694, 0.9275, 0.7081], ["O", 0.1131, 0.9346, 0.754], ["O", 0.8815, 0.4682, 0.3751], ["O", 0.815, 0.2679, 0.4498], ["Al", 0.8414, 0.5559, 0.8152], ["O", 0.0983, 0.6079, 0.2416], ["O", 0.1504, 0.5075, 0.579], ["O", 0.155, 0.9974, 0.6277], ["Ta", 0.7493, 0.7216, 0.3129], ["Ta", 0.9368, 0.8981, 0.7732], ["O", 0.6273, 0.2527, 0.3639], ["O", 0.4451, 0.3394, 0.7936], ["Ta", 0.367, 0.6562, 0.8498], ["Al", 0.2334, 0.1835, 0.3589], ["O", 0.9053, 0.5788, 0.5576], ["Al", 0.4982, 0.7379, 0.5749], ["O", 0.9309, 0.5375, 0.8756], ["O", 0.7625, 0.0673, 0.788], ["O", 0.5901, 0.3435, 0.6522], ["O", 0.4287, 0.5959, 0.6225], ["O", 0.7381, 0.0813, 0.6623], ["O", 0.6767, 0.8332, 0.5878], ["O", 0.0133, 0.339, 0.8483], ["O", 0.2848, 0.9705, 0.4281], ["O", 0.8095, 0.7901, 0.5021], ["O", 0.0628, 0.1936, 0.2396], ["O", 0.677, 0.5065, 0.8591], ["Al", 0.0768, 0.1761, 0.4605], ["O", 0.0871, 0.3244, 0.4247], ["Ta", 0.9323, 0.0979, 0.2881], ["O", 0.4276, 0.5343, 0.8764], ["O", 0.2168, 0.6358, 0.8917], ["Ta", 0.31, 0.1162, 0.492], ["O", 0.598, 0.8164, 0.6897], ["Ta", 0.9845, 0.5564, 0.3046], ["O", 0.5014, 0.848, 0.839], ["O", 0.6266, 0.5046, 0.3475], ["Al", 0.8074, 0.9494, 0.5368], ["O", 0.4605, 0.3596, 0.2492], ["O", 0.6919, 0.617, 0.682], ["O", 0.7538, 0.7874, 0.384], ["O", 0.7292, 0.0623, 0.5393], ["Al", 0.5746, 0.282, 0.7867], ["Al", 0.5282, 0.5049, 0.8291], ["O", 0.3415, 0.1174, 0.3391], ["O", 0.9009, 0.0342, 0.4687], ["O", 0.8555, 0.7192, 0.8002], ["Al", 0.5666, 0.352, 0.5796], ["O", 0.5685, 0.6421, 0.2832], ["O", 0.0786, 0.4545, 0.3396], ["Al", 0.2084, 0.0057, 0.6952], ["Al", 0.7093, 0.4325, 0.3838], ["O", 0.1718, 0.2691, 0.6252], ["Ta", 0.7077, 0.1908, 0.2911], ["O", 0.4078, 0.2468, 0.5463], ["Al", 0.0782, 0.5266, 0.8425], ["O", 0.9007, 0.2901, 0.7394], ["Ta", 0.2291, 0.4572, 0.6347], ["O", 0.14, 0.1305, 0.5229], ["O", 0.7698, 0.1001, 0.2457], ["O", 0.9579, 0.029, 0.8278], ["O", 0.5564, 0.2036, 0.2417], ["O", 0.9009, 0.5175, 0.6716], ["O", 0.6021, 0.2368, 0.8513], ["O", 0.6323, 0.5236, 0.557], ["O", 0.892, 0.3342, 0.604], ["O", 0.3516, 0.5997, 0.3935], ["Al", 0.0977, 0.1025, 0.5949], ["O", 0.5001, 0.1693, 0.456], ["Al", 0.8736, 0.8782, 0.4363], ["O", 0.7199, 0.4404, 0.7606], ["Ta", 0.7917, 0.6035, 0.511], ["Al", 0.0001, 0.5296, 0.6042], ["Ta", 0.1095, 0.7891, 0.4196], ["O", 0.4868, 0.915, 0.4149], ["O", 0.9397, 0.6666, 0.4535], ["O", 0.2408, 0.1951, 0.4323], ["Al", 0.6796, 0.2798, 0.4754], ["O", 0.0369, 0.9133, 0.4146], ["Al", 0.7644, 0.9298, 0.6503], ["O", 0.132, 0.2353, 0.7612], ["Al", 0.4787, 0.4651, 0.3066], ["Al", 0.7325, 0.4833, 0.6886], ["O", 0.3589, 0.4523, 0.7048], ["Ta", 0.7216, 0.1738, 0.5926], ["Al", 0.2113, 0.4385, 0.3727], ["O", 0.3101, 0.3685, 0.3398], ["O", 0.8518, 0.1944, 0.3414], ["O", 0.4793, 0.7082, 0.5034], ["O", 0.1281, 0.7188, 0.6175], ["Ta", 0.5391, 0.6319, 0.7017], ["Ta", 0.4595, 0.0695, 0.3793], ["O", 0.3359, 0.9584, 0.68], ["O", 0.6926, 0.4469, 0.4563], ["O", 0.2133, 0.7111, 0.4617], ["Al", 0.7289, 0.1375, 0.7298], ["O", 0.6755, 0.2968, 0.5464], ["O", 0.3414, 0.1806, 0.707], ["O", 0.9951, 0.5572, 0.7836], ["Ta", 0.9657, 0.1997, 0.7974], ["O", 0.1353, 0.4978, 0.6879], ["O", 0.2557, 0.9536, 0.534], ["O", 0.8744, 0.6535, 0.2968], ["Al", 0.9308, 0.3321, 0.3952], ["Ta", 0.3888, 0.7371, 0.445], ["H", 0.4698, 0.1149, 0.2444], ["H", 0.1255, 0.5682, 0.212], ["H", 0.3749, 0.3193, 0.2281], ["H", 0.5216, 0.2802, 0.2441], ["H", 0.6025, 0.1515, 0.859], ["H", 0.6537, 0.4242, 0.8816], ["H", 0.5909, 0.9074, 0.8206], ["H", 0.9211, 0.5552, 0.9137]]}, "structure_after_r2scan": {"lattice_angstrom": [[11.0, 0.0, 0.0], [-5.5, 9.526, 0.0], [0.0, 0.0, 24.263]], "sites_fractional": [["Mo", 0.0871, 0.6606, 0.0607], ["S", 0.753, 0.327, 0.9959], ["S", 0.7535, 0.3271, 0.1249], ["Mo", 0.2524, 0.9935, 0.0605], ["S", 0.9201, 0.6608, 0.9967], ["S", 0.9199, 0.6606, 0.125], ["Mo", 0.0867, 0.1608, 0.0603], ["S", 0.7535, 0.8279, 0.996], ["S", 0.7532, 0.8273, 0.1251], ["Mo", 0.2536, 0.494, 0.0599], ["S", 0.9195, 0.16, 0.9959], ["S", 0.9206, 0.1604, 0.1249], ["Mo", 0.4197, 0.828, 0.0605], ["S", 0.085, 0.4925, 0.9966], ["S", 0.0869, 0.4929, 0.1244], ["Mo", 0.4199, 0.3279, 0.0601], ["S", 0.0863, 0.9939, 0.996], ["S", 0.0862, 0.9944, 0.125], ["Mo", 0.5871, 0.6612, 0.0603], ["S", 0.2531, 0.3272, 0.9955], ["S", 0.2537, 0.328, 0.1245], ["Mo", 0.7533, 0.9941, 0.0607], ["S", 0.4209, 0.6625, 0.9961], ["S", 0.4197, 0.6606, 0.1246], ["Mo", 0.5865, 0.1609, 0.0606], ["S", 0.2528, 0.8275, 0.9961], ["S", 0.2532, 0.8275, 0.1251], ["Mo", 0.7531, 0.4936, 0.0606], ["S", 0.4195, 0.1603, 0.996], ["S", 0.4188, 0.1607, 0.1244], ["Mo", 0.9198, 0.8279, 0.0606], ["S", 0.5871, 0.4943, 0.996], ["S", 0.5869, 0.4946, 0.1246], ["Mo", 0.9193, 0.3262, 0.0605], ["S", 0.5867, 0.9945, 0.9962], ["S", 0.5865, 0.9944, 0.1251], ["O", 0.0699, 0.1026, 0.3552], ["Al", 0.9953, 0.4699, 0.7211], ["O", 0.5515, 0.1341, 0.613], ["O", 0.9239, 0.018, 0.5955], ["O", 0.8508, 0.3841, 0.275], ["O", 0.5573, 0.6296, 0.7805], ["O", 0.4114, 0.8387, 0.5832], ["O", 0.2519, 0.5635, 0.7963], ["O", 0.5559, 0.0202, 0.3147], ["O", 0.5928, 0.1653, 0.737], ["Ta", 0.2734, 0.8805, 0.5996], ["O", 0.8651, 0.89, 0.2792], ["Al", 0.4904, 0.1552, 0.6781], ["O", 0.1194, 0.7298, 0.3575], ["Al", 0.3216, 0.3031, 0.743], ["O", 0.8865, 0.936, 0.7069], ["O", 0.1251, 0.9331, 0.7502], ["O", 0.8995, 0.465, 0.3784], ["O", 0.8284, 0.2591, 0.4495], ["Al", 0.8547, 0.5588, 0.8149], ["O", 0.126, 0.6178, 0.2485], ["O", 0.1699, 0.5168, 0.5781], ["O", 0.1636, 0.9991, 0.6227], ["Ta", 0.7636, 0.7135, 0.3152], ["Ta", 0.9512, 0.9006, 0.7716], ["O", 0.6474, 0.247, 0.3623], ["O", 0.4577, 0.3397, 0.7937], ["Ta", 0.3777, 0.654, 0.8512], ["Al", 0.2557, 0.1803, 0.3553], ["O", 0.9205, 0.5721, 0.5523], ["Al", 0.5034, 0.7486, 0.5768], ["O", 0.9451, 0.5432, 0.8752], ["O", 0.7749, 0.0649, 0.7878], ["O", 0.5952, 0.3468, 0.657], ["O", 0.4381, 0.6081, 0.6246], ["O", 0.7477, 0.083, 0.6623], ["O", 0.6816, 0.8372, 0.5903], ["O", 0.0224, 0.3388, 0.8483], ["O", 0.3002, 0.9641, 0.4229], ["O", 0.8004, 0.7668, 0.5112], ["O", 0.0881, 0.1816, 0.2464], ["O", 0.6905, 0.5107, 0.8592], ["Al", 0.076, 0.1303, 0.4462], ["O", 0.0958, 0.3015, 0.4229], ["Ta", 0.9501, 0.0881, 0.2921], ["O", 0.437, 0.5311, 0.8777], ["O", 0.2266, 0.6335, 0.8923], ["Ta", 0.3124, 0.1043, 0.4873], ["O", 0.6127, 0.822, 0.6931], ["Ta", 0.0011, 0.554, 0.3083], ["O", 0.5097, 0.8468, 0.8402], ["O", 0.6391, 0.4947, 0.347], ["Al", 0.8101, 0.9418, 0.536], ["O", 0.4792, 0.3545, 0.2486], ["O", 0.706, 0.624, 0.6829], ["O", 0.7802, 0.7784, 0.3863], ["O", 0.7347, 0.0584, 0.5372], ["Al", 0.5895, 0.2849, 0.7878], ["Al", 0.5385, 0.5046, 0.8301], ["O", 0.3629, 0.1135, 0.335], ["O", 0.8966, 0.0044, 0.4686], ["O", 0.8691, 0.7216, 0.7987], ["Al", 0.5694, 0.3152, 0.5831], ["O", 0.5815, 0.639, 0.2862], ["O", 0.0983, 0.4552, 0.3437], ["Al", 0.217, 0.0098, 0.6911], ["Al", 0.7251, 0.4262, 0.3833], ["O", 0.1859, 0.271, 0.6201], ["Ta", 0.7294, 0.1869, 0.291], ["O", 0.4143, 0.2195, 0.545], ["Al", 0.09, 0.5272, 0.8423], ["O", 0.9099, 0.2885, 0.739], ["Ta", 0.2411, 0.4578, 0.6338], ["O", 0.1503, 0.1258, 0.5167], ["O", 0.7959, 0.0961, 0.2475], ["O", 0.9751, 0.0311, 0.8265], ["O", 0.584, 0.204, 0.2382], ["O", 0.906, 0.5101, 0.6695], ["O", 0.6229, 0.2429, 0.8518], ["O", 0.6316, 0.4932, 0.5606], ["O", 0.9171, 0.333, 0.602], ["O", 0.3631, 0.583, 0.3993], ["Al", 0.107, 0.1056, 0.5882], ["O", 0.5129, 0.155, 0.4541], ["Al", 0.8874, 0.8419, 0.4457], ["O", 0.7333, 0.4429, 0.7608], ["Ta", 0.7839, 0.5812, 0.5142], ["Al", 0.0123, 0.526, 0.6023], ["Ta", 0.1223, 0.7883, 0.4277], ["O", 0.49, 0.8982, 0.4111], ["O", 0.9271, 0.6869, 0.4479], ["O", 0.2738, 0.2013, 0.428], ["Al", 0.6905, 0.267, 0.4741], ["O", 0.0727, 0.9408, 0.435], ["Al", 0.777, 0.9329, 0.6507], ["O", 0.1448, 0.2391, 0.7603], ["Al", 0.4933, 0.4601, 0.3055], ["Al", 0.742, 0.4865, 0.6888], ["O", 0.3712, 0.4526, 0.7033], ["Ta", 0.7446, 0.1766, 0.5912], ["Al", 0.2244, 0.4248, 0.3752], ["O", 0.3226, 0.3623, 0.3365], ["O", 0.8722, 0.1904, 0.3421], ["O", 0.4885, 0.7116, 0.506], ["O", 0.1289, 0.714, 0.6185], ["Ta", 0.5506, 0.6357, 0.702], ["Ta", 0.4765, 0.0629, 0.377], ["O", 0.3461, 0.9653, 0.6733], ["O", 0.7026, 0.4347, 0.4556], ["O", 0.2161, 0.6987, 0.4637], ["Al", 0.7379, 0.1356, 0.7307], ["O", 0.6997, 0.2983, 0.5445], ["O", 0.349, 0.1812, 0.7062], ["O", 0.006, 0.5559, 0.7827], ["Ta", 0.9781, 0.201, 0.7973], ["O", 0.1434, 0.4943, 0.6868], ["O", 0.2377, 0.9273, 0.5261], ["O", 0.8888, 0.6462, 0.2985], ["Al", 0.949, 0.3249, 0.3971], ["Ta", 0.3947, 0.7268, 0.4461], ["H", 0.4981, 0.1144, 0.237], ["H", 0.1902, 0.6021, 0.2272], ["H", 0.391, 0.3093, 0.2291], ["H", 0.5472, 0.2773, 0.2419], ["H", 0.6222, 0.1575, 0.8603], ["H", 0.6709, 0.4342, 0.8843], ["H", 0.5977, 0.9013, 0.8204], ["H", 0.9354, 0.5623, 0.9131]]}, "definitions": "The barrier for holes is the channel's valence edge less the insulator's, and that for electrons is the insulator's conduction edge less the channel's. By our own rule, the glass's valence edge passes over one filled level for every 20 anions, which in oxides usually puts it 0.2 to 0.7 eV under the highest, and with nitrogen can put it further. Its conduction edge passes over up to as many empty levels that are spread over fewer than ten atoms.", "run_times": ["r²SCAN and HSE06 on the channel in our DFT code, 2 runs (3 to 12 atoms): 8 to 30 s each on 16 vCPUs (AMD EPYC, Intel Xeon).", "melt, quench and vibrations of the glass with PET-MAD, 6 runs (110 atoms): 2,132 to 2,252 s each on 4 vCPUs (AMD EPYC).", "r²SCAN relaxation of the glass in our DFT code, 6 runs (110 atoms): 205 to 323 s each on 16 vCPUs (AMD EPYC, Intel Xeon).", "levels of the glass in our DFT code, once with HSE06 and twice with dielectric-dependent PBE0, 6 runs (110 atoms): 183 to 778 s each on 16 vCPUs (AMD EPYC, Intel Xeon).", "melt and quench of the film with PET-MAD, 16 runs (128 atoms): 789 to 2,928 s each on 4 vCPUs (AMD EPYC, Intel Xeon).", "relaxation of the sheet on the film with PET-MAD and D3, 16 runs (164 atoms): 311 to 569 s each on 4 vCPUs (AMD EPYC).", "r²SCAN+rVV10 relaxation of the stack in our DFT code, 16 runs (164 atoms): 71 to 203 s each on 16 vCPUs (AMD EPYC, Intel Xeon)."]}